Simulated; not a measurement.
{"formula": "PtC10N2H8Cl4", "space_group": "P-1", "property": "orbital make-up of the electronic states", "method": {"name": "r²SCAN+rVV10, with Löwdin's projections of the states", "program": "our DFT code", "known_error": "In our tests on 61 crystals, our DFT code and VASP agreed within 0.05 eV on a centre and 1 point on a share nine times in ten, but another choice of orbitals often changes a share by 10 to 60% of itself, and typically moves a centre by 0.1 eV, or by 0.3 for an early metal's d and 0.7 for a metal's p."}, "notes": ["Our DFT code projects the states on free atoms' orbitals, made orthogonal by Löwdin's method, and our own script averages over energy, so counts and shares are approximate.", "A shell's centre is the mean energy of the middle 80% of its filled states, over all its element's atoms, and its marks are the means around their 10% and 90% points. Its count includes its share of the bonds, so a formally empty shell has one too.", "Energies are from the valence-band top, and states are counted down to −12 eV. A shell may have gaps between its marks, so its centre is a mean and needn't be a level. Weight in a distant band can pull a mark far out, and the centre too.", "The shares of the highest filled and the lowest empty state are means over any states that are degenerate with them. Those within 0.3 eV can differ, since a flatter band nearby can outweigh that state.", "The rest of the states lies in shells that aren't named, such as most elements' outer s, or in no orbital, as between the atoms. Most metals' empty p shells aren't projected on, so their neighbours' counts and shares take in part of that weight.", "These states are calculated without spin–orbit coupling, which would split Pt 5d.", "The remaining notes are on the crystal's structure and ground state.", "In a crystal of molecules, the gap in r²SCAN+rVV10 was typically 35 to 45% narrower than by G₀W₀ in our tests.", "With spin–orbit coupling a gap in r²SCAN+rVV10 is usually too narrow, so it needn't be nearer the real one than the gap without."], "caution": "Some of these results are doubtful; see the notes after them.", "values": {"filled_shells": {"N 2p": {"electrons_per_atom": 3.4, "centre_eV": -6.15, "lower_mark_eV": -10.7, "upper_mark_eV": -2.7}, "H 1s": {"electrons_per_atom": 0.7, "centre_eV": -6.67, "lower_mark_eV": -10.8, "upper_mark_eV": -4.2}, "Pt 5d": {"electrons_per_atom": 8.5, "centre_eV": -1.77, "lower_mark_eV": -5.4, "upper_mark_eV": -0.2}, "C 2p": {"electrons_per_atom": 2.8, "centre_eV": -5.8, "lower_mark_eV": -10.7, "upper_mark_eV": -1.8}, "Cl 3p": {"electrons_per_atom": 5.3, "centre_eV": -2.86, "lower_mark_eV": -5.9, "upper_mark_eV": -0.9}}, "shares_within_0.3_eV_of_the_valence_band_top_percent": {"Pt 5d": 52, "Cl 3p": 45, "C 2p": 1, "the rest": 1}, "shares_within_0.3_eV_of_the_conduction_band_bottom_percent": {"C 2p": 69, "N 2p": 23, "Cl 3p": 1, "Pt 5d": 1, "the rest": 5}, "shares_of_the_highest_filled_state_percent": {"Pt 5d": 51, "Cl 3p": 45, "C 2p": 2, "the rest": 1}, "shares_of_the_lowest_empty_state_percent": {"C 2p": 69, "N 2p": 23, "Cl 3p": 1, "the rest": 6}}, "structure": {"cell": {"a": 5.481, "b": 7.067, "c": 8.561, "alpha": 70.69, "beta": 80.04, "gamma": 86.75}, "sites": [["N", "2i", 0.2554, 0.8768, 0.8645], ["H", "2i", 0.0518, 0.9521, 0.67], ["H", "2i", 0.2107, 0.3774, 0.1119], ["H", "2i", 0.283, 0.3884, 0.3902], ["H", "2i", 0.4797, 0.7885, 0.0476], ["Pt", "1a", 0, 0, 0], ["C", "2i", 0.2157, 0.8759, 0.7144], ["C", "2i", 0.3712, 0.306, 0.1652], ["C", "2i", 0.3765, 0.7784, 0.6228], ["C", "2i", 0.4108, 0.3129, 0.3189], ["C", "2i", 0.458, 0.787, 0.9248], ["Cl", "2i", 0.0807, 0.3128, 0.8025], ["Cl", "2i", 0.2974, 0.7676, 0.4397]], "relaxed_in": "r²SCAN+rVV10", "starting_structure": "a measured one from the Crystallography Open Database"}, "ground_state": {"method": "r²SCAN+rVV10", "program": "our DFT code", "energy_above_hull_meV_per_atom": 278, "magnetic_order": "none"}, "notes_on_the_results": {"notes": ["What a shell has below the lowest energy that is counted, as in the 2s bands of N, O and F, is left out, so its count can be short. That limit may run through a band here, so the marks and centres of N 2p, H 1s and C 2p may depend on it."]}, "run_times": {"this_property": ["Our DFT code, r²SCAN+rVV10 single point with density of states (25 atoms, 80 k-points, 693-point k-mesh for the density of states): 56 s on 16 vCPUs (AMD EPYC)."]}}